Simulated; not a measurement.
{"formula": "Rb2RuBr2Cl4", "space_group": "I4/mmm", "property": "relaxed structure and formation energy", "method": {"name": "r²SCAN+rVV10", "program": "dft"}, "notes": ["A learned potential took the relaxation's first steps, and DFT finished it. No distortion of lower symmetry was looked for, except any that an order of spins or orbitals brings, so the crystal may be unstable against one.", "The hull is built from a list of measured and predicted phases of these elements, in the same method. Most of those were relaxed by a learned potential and then loosely by DFT, which in a few left the potential's cell as it was.", "In our tests the cohesive energies of 22 transition metals missed by 0.4 eV per atom on average, and a compound carries its elements' errors in proportion.", "The formation energy is relative to bcc Rb, hcp Ru, solid Br₂ and Cl₂ molecules.", "Our list of phases has no other structure of this formula, so none was compared.", "Its gap is called direct or indirect in the zone of the magnetic cell, which is twice as large as the crystal's primitive cell and folds its bands.", "Without a U, the gap in r²SCAN+rVV10 of a compound with moments on an open d shell can be several times too narrow.", "The calculation leaves out spin–orbit coupling, which is strong on Ru, and can change or remove the moments, and with them the order and any gap.", "r²SCAN+rVV10 can choose the wrong magnetic order, or give one to a crystal that really has none."], "values": {"formation_energy_eV_per_atom": -1.439, "energy_above_hull_meV_per_atom": 3, "cohesive_energy_eV_per_atom": 3.28, "band_gap_eV": 0.28, "gap_is_direct": false, "least_direct_gap_eV": 0.33, "density_g_per_cm3": 3.8, "volume_Å3_per_atom": 27.85, "magnetic_order": "antiferromagnetic", "kind_of_order_is_decided_in_this_method": true, "net_moment_μB_per_formula_unit": 0.0, "dimensions_of_bonding": 3, "is_polar": false, "nearest_neighbours_Å": {"Ru–Cl": 2.33, "Ru–Br": 2.5, "Rb–Br": 3.53}, "neighbours": {"Rb": "4 Br at 3.53 Å and 8 Cl at 3.55 Å [RbBr₄Cl₈ cuboctahedron]", "Ru": "4 Cl at 2.33 Å and 2 Br at 2.50 Å [RuCl₄Br₂ octahedron]", "Br": "1 Ru at 2.50 Å and 4 Rb at 3.53 Å", "Cl": "1 Ru at 2.33 Å and 4 Rb at 3.55 Å"}, "lowest_mixture_of_other_formulas": [{"formula": "Rb2RuCl6", "space_group": "I4/mmm", "share_of_atoms": 0.667, "formation_energy_eV_per_atom": -1.579, "structure_is_by_analogy": true}, {"formula": "Rb2RuBr6", "space_group": "I4/mmm", "share_of_atoms": 0.333, "formation_energy_eV_per_atom": -1.167, "structure_is_from": "Alexandria"}], "energy_above_that_mixture_meV_per_atom": 3}, "structure": {"cell": {"a": 7.066, "c": 10.043}, "sites": [["Rb", "4d", 0, 0.5, 0.25], ["Ru", "2a", 0, 0, 0], ["Br", "4e", 0, 0, 0.2488], ["Cl", "8h", 0.2335, 0.2335, 0]], "relaxed_in": "r²SCAN+rVV10", "before_relaxation": {"source": "a calculated one from the Alexandria database", "space_group": "I4/mmm", "cell": {"a": 7.366, "c": 10.24}, "sites": [["Rb", "4d", 0, 0.5, 0.25], ["Ru", "2a", 0, 0, 0], ["Br", "4e", 0, 0, 0.2453], ["Cl", "8h", 0.226, 0.226, 0]]}}, "notes_on_the_results": {"on_the_method": {"known_error": "On compounds with a large volume per atom in our tests, it missed measured formation enthalpies by 0.06 eV per atom and volumes by 1.7% on average. Its competing phases and elements may have used any of our builds. Put on one zero, their energies agreed within 0.13 meV per atom in nine of ten, but about one magnetic run in fifty ended in another state."}}, "run_times": {"relaxation_and_ground_state": ["The learned potential PET-MAD, first guess at the structure, which DFT may not use (9 atoms): 10 s on 4 vCPUs (AMD EPYC).", "r²SCAN+rVV10 single point, 4 runs (spin-polarised): from 15 s (9 atoms, 75 k-points, light settings) to 71 s (9 atoms, 75 k-points) on 4 vCPUs (Intel Xeon), summing to 2.5 min.", "r²SCAN+rVV10 single point (9 atoms, 7×7×7 k-mesh, spin-polarised): 21 s on 16 vCPUs (Intel Xeon).", "r²SCAN+rVV10 relaxation (9 atoms, 144 k-points, spin-polarised, 7 steps): 51 s on 16 vCPUs (Intel Xeon).", "r²SCAN+rVV10 single point, 3 runs (9 atoms, 75 k-points, light settings): from 5 s to 20 s (spin-polarised) on 4 vCPUs (Intel Xeon), summing to 34 s.", "r²SCAN+rVV10 single point, 6 runs (18 atoms, spin-polarised): from 6 s (32 k-points, light settings) to 40 s (192 k-points) on 16 vCPUs, summing to 1.7 min.", "r²SCAN+rVV10 relaxation, 4 runs (spin-polarised): from 14 s (18 atoms, 32 k-points, 5 steps) to 23 s (9 atoms, 144 k-points, 7 steps) on 16 vCPUs, summing to 76 s.", "r²SCAN+rVV10 single point with band energies, 2 runs (18 atoms, 108 k-points, spin-polarised): 23 s (bands at 34 k-points) and 34 s (bands at 97 k-points) on 16 vCPUs (AMD EPYC).", "Together these used 95 vCPU-minutes."]}}